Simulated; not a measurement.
{"formula": "SrPdBi2", "space_group": "Cmcm", "property": "Bader charges", "method": {"name": "r²SCAN+rVV10, with Bader's analysis of the density", "program": "our DFT code", "known_error": "In our tests on over 100 crystals, our DFT code's and VASP's mean charges of an element differed by 0.01 e in the median, and by about 0.3 e at most, in perchlorates, where our DFT code's match a calculation with all the electrons."}, "notes": ["Sites are numbered by element in the order of the structure's list, and are given only where an element's atoms differ by 0.05 e or more.", "A Bader charge is not an oxidation state: in a salt it's usually smaller, and in an alloy it also counts how the atoms share the space.", "Our own script averages the atoms' charges, and gives any maximum of the density on a bond between two like atoms of a non-metal or metalloid to those atoms.", "Electrons between the atoms, as in an electride, count as an atom's unless the density has a maximum there.", "The values leave out spin–orbit coupling."], "caution": "The crystal's structure or ground state is in some doubt; see the notes after the results.", "values": {"mean_charges_e": {"Sr": 1.43, "Pd": -0.69, "Bi": -0.37}, "charges_of_unlike_sites_e": {"Bi1": -0.65, "Bi2": -0.08}, "mean_basin_volumes_Å3": {"Sr": 21.9, "Pd": 24.2, "Bi": 35.4}}, "structure": {"cell": {"a": 4.763, "b": 19.007, "c": 5.158}, "sites": [["Sr", "4c", 0, 0.1069, 0.25], ["Pd", "4c", 0, 0.3173, 0.25], ["Bi", "4c", 0, 0.4583, 0.25], ["Bi", "4c", 0, 0.7447, 0.25]], "relaxed_in": "r²SCAN+rVV10", "starting_structure": "a calculated one from the Open Quantum Materials Database"}, "ground_state": {"method": "r²SCAN+rVV10", "program": "our DFT code", "energy_above_hull_meV_per_atom": 42, "magnetic_order": "none"}, "notes_on_the_results": {"notes": ["The remaining notes are on the crystal's structure and ground state.", "Another structure of this formula, one from Alexandria in space group P4/nmm, lies 9 meV per atom below the crystal."]}, "run_times": {"this_property": ["Our DFT code, r²SCAN+rVV10 single point with Bader charges (8 atoms, 450 k-points): 21 s on 16 vCPUs (Intel Xeon)."]}}